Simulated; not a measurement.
{"material": "amorphous Al₀.₈Zn₀.₂O₁.₄ on 4H-SiC", "family": "amorphous insulators on GaN and silicon carbide", "design": {"channel": "4H-SiC", "host": "Al", "guest": "Zn", "share": 0.2, "nitrogen": 0}, "what": "one periodic stack of amorphous Al₀.₈Zn₀.₂O₁.₄ and 4H-SiC(0001), with two interfaces", "formula": "Al40Zn10C120H24O82Si120", "method": "Quenched from the melt with the learned potential PET-MAD, and partly relaxed in r²SCAN with the channel's inner planes held. The barriers use this stack's line-up, HSE06 edges for the channel, and dielectric-dependent PBE0 edges for the vibrating glass. The channel is two mirrored halves, whose backs are capped with hydrogen and face each other across a gap.", "check_against_measurements": {"summary": "Barriers for holes were compared with 18 photoemission values from three groups, mostly of simple oxides on GaN. A change of insulator within one group's values was 0.63 eV off, against 1.03 eV for predicting no change, but among the metal oxides alone it was hardly better than predicting no change. Barriers for electrons failed the same check (1.6 eV off, no better than no change), and oxynitrides, the interface's own dipole and the other properties are unchecked.", "properties": {"barrier for holes": {"bar": "missed, with an error in a change of 0.63 eV, where 0.5 was allowed and predicting no change gives 1.03", "least_change_taken_as_resolved": "0.65 eV"}}, "failed": {"barrier for electrons": "an error in a change of 1.63 eV, against a bar of 0.50 and 1.60 for predicting no change"}}, "known_limit": "Against 12 measured cases on GaN and SiC, ten of this method's conduction edges were within about 0.8 eV, as often high as low. MgO's was about 3 eV too low, and that of an oxide of Al and Ti 1.5 eV too high. So a change in the barrier for electrons between insulators was no better than predicting none.", "caveats": ["By our own rule, a cell is partly crystallised if its cations' strongest Bragg peak is over half a perfect crystal's. Glassy ones have 0.15 to 0.4 of it, and some lie between.", "The hybrid's gaps of these glasses can miss those of real films by about 2 eV either way. Silica's is 9.9 eV against a measured 8.9 (Afanas'ev and Stesmans, 2000), and MgO's barriers on GaN are 2.3 eV for holes and 0.1 for electrons, against a measured 1.2 and 2.8 (Supardan and colleagues, 2019)."], "against_photoemission": "This very pair wasn't compared. In the check's Al₂O₃ on 4H-SiC, the insulator's conduction edge over the channel's valence edge is 0.82 eV below one group's measured value, and the barrier for holes is 0.71 eV above one group's measured value. This design may miss by another amount.", "quench_ps": 14.1, "partly_crystallised": false, "strongest_bragg_peak_of_the_cations": 0.196, "barriers_ev": {"electrons": 0.681, "holes": 2.634}, "r2scan_gap_at_one_k_point_ev": 1.664, "largest_force_left_ev_angstrom": 0.061, "structure_from_learned_potential": {"lattice_angstrom": [[9.228, 5.328, 0.0], [-9.228, 5.328, 0.0], [0.0, 0.0, 47.4]], "sites_fractional": [["Si", 0.9973, 0.5114, 0.5802], ["Si", 0.1674, 0.8397, 0.5779], ["Si", 0.9956, 0.0045, 0.5791], ["Si", 0.1703, 0.3342, 0.5792], ["Si", 0.3264, 0.6698, 0.5801], ["Si", 0.3299, 0.1676, 0.5757], ["Si", 0.4973, 0.5, 0.5782], ["Si", 0.6625, 0.8414, 0.5786], ["Si", 0.4979, 0.006, 0.5786], ["Si", 0.6668, 0.3366, 0.5779], ["Si", 0.8285, 0.6708, 0.5784], ["Si", 0.8288, 0.1659, 0.5795], ["C", 0.1631, 0.6706, 0.5651], ["C", 0.3326, 0.0031, 0.5641], ["C", 0.1633, 0.1679, 0.5642], ["C", 0.3324, 0.5041, 0.5658], ["C", 0.4946, 0.8366, 0.5657], ["C", 0.4988, 0.3356, 0.5645], ["C", 0.6623, 0.6709, 0.5659], ["C", 0.8305, 0.0024, 0.5646], ["C", 0.6654, 0.1696, 0.5648], ["C", 0.8315, 0.5049, 0.565], ["C", 0.9978, 0.8369, 0.566], ["C", 0.0001, 0.3389, 0.5685], ["Si", 0.1659, 0.667, 0.5253], ["Si", 0.3335, 0.0001, 0.5246], ["Si", 0.1655, 0.1668, 0.5248], ["Si", 0.3331, 0.5009, 0.5256], ["Si", 0.4989, 0.8338, 0.5256], ["Si", 0.5, 0.3339, 0.5248], ["Si", 0.6658, 0.6675, 0.5254], ["Si", 0.8327, 0.0003, 0.5252], ["Si", 0.6664, 0.1668, 0.5252], ["Si", 0.8336, 0.501, 0.5252], ["Si", 0.9995, 0.8338, 0.5255], ["Si", 0.0001, 0.3346, 0.5264], ["C", 0.1667, 0.5, 0.5119], ["C", 0.3333, 0.8333, 0.5119], ["C", 0.1667, 1.0, 0.5119], ["C", 0.3333, 0.3333, 0.5119], ["C", 0.5, 0.6667, 0.5119], ["C", 0.5, 0.1667, 0.5119], ["C", 0.6667, 0.5, 0.5119], ["C", 0.8333, 0.8333, 0.5119], ["C", 0.6667, 1.0, 0.5119], ["C", 0.8333, 0.3333, 0.5119], ["C", 0.0, 0.6667, 0.5119], ["C", 0.0, 0.1667, 0.5119], ["Si", 0.1667, 0.5, 0.4719], ["Si", 0.3333, 0.8333, 0.4719], ["Si", 0.1667, 1.0, 0.4719], ["Si", 0.3333, 0.3333, 0.4719], ["Si", 0.5, 0.6667, 0.4719], ["Si", 0.5, 0.1667, 0.4719], ["Si", 0.6667, 0.5, 0.4719], ["Si", 0.8333, 0.8333, 0.4719], ["Si", 0.6667, 1.0, 0.4719], ["Si", 0.8333, 0.3333, 0.4719], ["Si", 0.0, 0.6667, 0.4719], ["Si", 0.0, 0.1667, 0.4719], ["C", 0.1667, 0.6667, 0.4586], ["C", 0.3333, 0.0, 0.4586], ["C", 0.1667, 0.1667, 0.4586], ["C", 0.3333, 0.5, 0.4586], ["C", 0.5, 0.8333, 0.4586], ["C", 0.5, 0.3333, 0.4586], ["C", 0.6667, 0.6667, 0.4586], ["C", 0.8333, 0.0, 0.4586], ["C", 0.6667, 0.1667, 0.4586], ["C", 0.8333, 0.5, 0.4586], ["C", 0.0, 0.8333, 0.4586], ["C", 0.0, 0.3333, 0.4586], ["Si", 0.1667, 0.6667, 0.4188], ["Si", 0.3333, 0.0, 0.4188], ["Si", 0.1667, 0.1667, 0.4188], ["Si", 0.3333, 0.5, 0.4188], ["Si", 0.5, 0.8333, 0.4188], ["Si", 0.5, 0.3333, 0.4188], ["Si", 0.6667, 0.6667, 0.4188], ["Si", 0.8333, 0.0, 0.4188], ["Si", 0.6667, 0.1667, 0.4188], ["Si", 0.8333, 0.5, 0.4188], ["Si", 0.0, 0.8333, 0.4188], ["Si", 0.0, 0.3333, 0.4188], ["C", 1.0, 0.5, 0.4056], ["C", 0.1667, 0.8333, 0.4056], ["C", 0.0, 0.0, 0.4056], ["C", 0.1667, 0.3333, 0.4056], ["C", 0.3333, 0.6667, 0.4056], ["C", 0.3333, 0.1667, 0.4056], ["C", 0.5, 0.5, 0.4056], ["C", 0.6667, 0.8333, 0.4056], ["C", 0.5, 1.0, 0.4056], ["C", 0.6667, 0.3333, 0.4056], ["C", 0.8333, 0.6667, 0.4056], ["C", 0.8333, 0.1667, 0.4056], ["Si", 1.0, 0.5, 0.3657], ["Si", 0.1667, 0.8333, 0.3657], ["Si", 0.0, 0.0, 0.3657], ["Si", 0.1667, 0.3333, 0.3657], ["Si", 0.3333, 0.6667, 0.3657], ["Si", 0.3333, 0.1667, 0.3657], ["Si", 0.5, 0.5, 0.3657], ["Si", 0.6667, 0.8333, 0.3657], ["Si", 0.5, 1.0, 0.3657], ["Si", 0.6667, 0.3333, 0.3657], ["Si", 0.8333, 0.6667, 0.3657], ["Si", 0.8333, 0.1667, 0.3657], ["C", 0.1667, 0.6667, 0.3524], ["C", 0.3333, 0.0, 0.3524], ["C", 0.1667, 0.1667, 0.3524], ["C", 0.3333, 0.5, 0.3524], ["C", 0.5, 0.8333, 0.3524], ["C", 0.5, 0.3333, 0.3524], ["C", 0.6667, 0.6667, 0.3524], ["C", 0.8333, 0.0, 0.3524], ["C", 0.6667, 0.1667, 0.3524], ["C", 0.8333, 0.5, 0.3524], ["C", 0.0, 0.8333, 0.3524], ["C", 0.0, 0.3333, 0.3524], ["H", 0.1667, 0.6667, 0.3298], ["H", 0.3333, 0.0, 0.3298], ["H", 0.1667, 0.1667, 0.3298], ["H", 0.3333, 0.5, 0.3298], ["H", 0.5, 0.8333, 0.3298], ["H", 0.5, 0.3333, 0.3298], ["H", 0.6667, 0.6667, 0.3298], ["H", 0.8333, 0.0, 0.3298], ["H", 0.6667, 0.1667, 0.3298], ["H", 0.8333, 0.5, 0.3298], ["H", 0.0, 0.8333, 0.3298], ["H", 0.0, 0.3333, 0.3298], ["Si", 0.0002, 0.5047, 0.0009], ["Si", 0.1688, 0.838, 0.9992], ["Si", 0.0056, 0.0031, 0.0003], ["Si", 0.1702, 0.3419, 0.0002], ["Si", 0.3361, 0.6757, 0.0023], ["Si", 0.3336, 0.1684, 0.9991], ["Si", 0.4986, 0.5055, 0.0], ["Si", 0.6723, 0.8376, 0.9999], ["Si", 0.5062, 0.0094, 0.9986], ["Si", 0.6669, 0.338, 0.0023], ["Si", 0.8326, 0.6673, 0.0005], ["Si", 0.8391, 0.1683, 0.0008], ["C", 0.1658, 0.6711, 0.0135], ["C", 0.337, 0.0036, 0.0128], ["C", 0.1686, 0.1719, 0.0126], ["C", 0.3349, 0.5048, 0.0143], ["C", 0.5073, 0.8427, 0.0127], ["C", 0.4984, 0.337, 0.0127], ["C", 0.6668, 0.669, 0.013], ["C", 0.838, 0.0023, 0.0135], ["C", 0.6724, 0.1719, 0.0132], ["C", 0.8341, 0.5035, 0.0143], ["C", 0.0002, 0.835, 0.0129], ["C", 0.0021, 0.3375, 0.0131], ["Si", 0.1662, 0.6677, 0.0533], ["Si", 0.3341, 0.0004, 0.0527], ["Si", 0.167, 0.1675, 0.0529], ["Si", 0.3336, 0.5003, 0.0536], ["Si", 0.5017, 0.8356, 0.0529], ["Si", 0.499, 0.3337, 0.0531], ["Si", 0.6664, 0.667, 0.0532], ["Si", 0.8341, 0.0001, 0.0534], ["Si", 0.6675, 0.1671, 0.0532], ["Si", 0.8337, 0.5008, 0.0538], ["Si", 0.0, 0.8336, 0.053], ["Si", 0.0004, 0.334, 0.0532], ["C", 0.1667, 0.5, 0.0663], ["C", 0.3333, 0.8333, 0.0663], ["C", 0.1667, 1.0, 0.0663], ["C", 0.3333, 0.3333, 0.0663], ["C", 0.5, 0.6667, 0.0663], ["C", 0.5, 0.1667, 0.0663], ["C", 0.6667, 0.5, 0.0663], ["C", 0.8333, 0.8333, 0.0663], ["C", 0.6667, 1.0, 0.0663], ["C", 0.8333, 0.3333, 0.0663], ["C", 0.0, 0.6667, 0.0663], ["C", 0.0, 0.1667, 0.0663], ["Si", 0.1667, 0.5, 0.1062], ["Si", 0.3333, 0.8333, 0.1062], ["Si", 0.1667, 1.0, 0.1062], ["Si", 0.3333, 0.3333, 0.1062], ["Si", 0.5, 0.6667, 0.1062], ["Si", 0.5, 0.1667, 0.1062], ["Si", 0.6667, 0.5, 0.1062], ["Si", 0.8333, 0.8333, 0.1062], ["Si", 0.6667, 1.0, 0.1062], ["Si", 0.8333, 0.3333, 0.1062], ["Si", 0.0, 0.6667, 0.1062], ["Si", 0.0, 0.1667, 0.1062], ["C", 0.1667, 0.6667, 0.1195], ["C", 0.3333, 0.0, 0.1195], ["C", 0.1667, 0.1667, 0.1195], ["C", 0.3333, 0.5, 0.1195], ["C", 0.5, 0.8333, 0.1195], ["C", 0.5, 0.3333, 0.1195], ["C", 0.6667, 0.6667, 0.1195], ["C", 0.8333, 0.0, 0.1195], ["C", 0.6667, 0.1667, 0.1195], ["C", 0.8333, 0.5, 0.1195], ["C", 0.0, 0.8333, 0.1195], ["C", 0.0, 0.3333, 0.1195], ["Si", 0.1667, 0.6667, 0.1594], ["Si", 0.3333, 0.0, 0.1594], ["Si", 0.1667, 0.1667, 0.1594], ["Si", 0.3333, 0.5, 0.1594], ["Si", 0.5, 0.8333, 0.1594], ["Si", 0.5, 0.3333, 0.1594], ["Si", 0.6667, 0.6667, 0.1594], ["Si", 0.8333, 0.0, 0.1594], ["Si", 0.6667, 0.1667, 0.1594], ["Si", 0.8333, 0.5, 0.1594], ["Si", 0.0, 0.8333, 0.1594], ["Si", 0.0, 0.3333, 0.1594], ["C", 1.0, 0.5, 0.1725], ["C", 0.1667, 0.8333, 0.1725], ["C", 0.0, 0.0, 0.1725], ["C", 0.1667, 0.3333, 0.1725], ["C", 0.3333, 0.6667, 0.1725], ["C", 0.3333, 0.1667, 0.1725], ["C", 0.5, 0.5, 0.1725], ["C", 0.6667, 0.8333, 0.1725], ["C", 0.5, 1.0, 0.1725], ["C", 0.6667, 0.3333, 0.1725], ["C", 0.8333, 0.6667, 0.1725], ["C", 0.8333, 0.1667, 0.1725], ["Si", 1.0, 0.5, 0.2125], ["Si", 0.1667, 0.8333, 0.2125], ["Si", 0.0, 0.0, 0.2125], ["Si", 0.1667, 0.3333, 0.2125], ["Si", 0.3333, 0.6667, 0.2125], ["Si", 0.3333, 0.1667, 0.2125], ["Si", 0.5, 0.5, 0.2125], ["Si", 0.6667, 0.8333, 0.2125], ["Si", 0.5, 1.0, 0.2125], ["Si", 0.6667, 0.3333, 0.2125], ["Si", 0.8333, 0.6667, 0.2125], ["Si", 0.8333, 0.1667, 0.2125], ["C", 0.1667, 0.6667, 0.2258], ["C", 0.3333, 0.0, 0.2258], ["C", 0.1667, 0.1667, 0.2258], ["C", 0.3333, 0.5, 0.2258], ["C", 0.5, 0.8333, 0.2258], ["C", 0.5, 0.3333, 0.2258], ["C", 0.6667, 0.6667, 0.2258], ["C", 0.8333, 0.0, 0.2258], ["C", 0.6667, 0.1667, 0.2258], ["C", 0.8333, 0.5, 0.2258], ["C", 0.0, 0.8333, 0.2258], ["C", 0.0, 0.3333, 0.2258], ["H", 0.1667, 0.6667, 0.2484], ["H", 0.3333, 0.0, 0.2484], ["H", 0.1667, 0.1667, 0.2484], ["H", 0.3333, 0.5, 0.2484], ["H", 0.5, 0.8333, 0.2484], ["H", 0.5, 0.3333, 0.2484], ["H", 0.6667, 0.6667, 0.2484], ["H", 0.8333, 0.0, 0.2484], ["H", 0.6667, 0.1667, 0.2484], ["H", 0.8333, 0.5, 0.2484], ["H", 0.0, 0.8333, 0.2484], ["H", 0.0, 0.3333, 0.2484], ["Al", 0.5892, 0.1066, 0.7203], ["Al", 0.1477, 0.0728, 0.7316], ["Al", 0.1798, 0.2065, 0.8321], ["O", 0.4504, 0.7591, 0.7079], ["O", 0.6135, 0.2764, 0.7116], ["O", 0.2199, 0.4834, 0.7129], ["O", 0.3212, 0.3913, 0.6625], ["O", 0.1661, 0.0299, 0.6556], ["O", 0.0023, 0.0933, 0.7448], ["O", 0.5286, 0.0403, 0.9646], ["O", 0.856, 0.154, 0.9657], ["O", 0.496, 0.4859, 0.6136], ["O", 0.7935, 0.2035, 0.8706], ["Al", 0.6712, 0.5463, 0.6895], ["Al", 0.8099, 0.0245, 0.7386], ["Al", 0.2092, 0.7394, 0.793], ["Al", 0.4685, 0.7323, 0.8952], ["O", 0.1709, 0.693, 0.7166], ["O", 0.612, 0.9109, 0.6653], ["O", 0.4038, 0.6093, 0.7574], ["Al", 0.6906, 0.1987, 0.781], ["O", 0.3188, 0.8709, 0.6565], ["Al", 0.0401, 0.8744, 0.6756], ["Zn", 0.389, 0.0207, 0.8955], ["Al", 0.6131, 0.1933, 0.9434], ["O", 0.8162, 0.6411, 0.9657], ["O", 0.0762, 0.1359, 0.8027], ["O", 0.0678, 0.375, 0.7768], ["Al", 0.8607, 0.3595, 0.8448], ["O", 0.0683, 0.6385, 0.8974], ["O", 0.0665, 0.3664, 0.9062], ["O", 0.0458, 0.4126, 0.8527], ["O", 0.2703, 0.6374, 0.811], ["O", 0.6791, 0.3483, 0.6119], ["Al", 0.6533, 0.0217, 0.6328], ["Al", 0.8523, 0.9998, 0.9486], ["Al", 0.6329, 0.2917, 0.6463], ["O", 0.1999, 0.3237, 0.6133], ["O", 0.3282, 0.5971, 0.9187], ["O", 0.6213, 0.7141, 0.9068], ["O", 0.7343, 0.8511, 0.7226], ["Al", 0.9859, 0.2519, 0.8771], ["O", 0.0645, 0.1574, 0.8639], ["O", 0.0125, 0.0041, 0.9641], ["O", 0.1522, 0.568, 0.6614], ["O", 0.8088, 0.1434, 0.6131], ["Al", 0.3186, 0.4034, 0.6992], ["O", 0.4124, 0.9879, 0.7062], ["O", 0.6699, 0.6858, 0.6702], ["O", 0.6767, 0.8911, 0.8645], ["O", 0.997, 0.5501, 0.6151], ["Al", 0.9472, 0.4435, 0.782], ["Al", 0.2347, 0.5252, 0.8394], ["O", 0.1887, 0.8546, 0.6125], ["O", 0.8035, 0.1048, 0.7727], ["O", 0.8215, 0.3206, 0.8096], ["O", 0.7959, 0.3625, 0.7587], ["O", 0.487, 0.5211, 0.9647], ["O", 0.7979, 0.3147, 0.9285], ["O", 0.012, 0.7171, 0.6584], ["O", 0.7756, 0.5322, 0.9153], ["O", 0.3286, 0.1637, 0.6106], ["Al", 0.31, 0.0176, 0.6354], ["O", 0.8112, 0.6673, 0.6132], ["O", 0.3198, 0.1568, 0.9649], ["O", 0.2777, 0.3976, 0.8267], ["O", 0.5576, 0.0735, 0.7562], ["O", 0.9107, 0.8006, 0.8815], ["Zn", 0.1551, 0.4084, 0.6453], ["Al", 0.7207, 0.3517, 0.8977], ["Al", 0.6225, 0.0169, 0.8709], ["Zn", 0.1078, 0.0085, 0.8775], ["O", 0.0267, 0.623, 0.7894], ["O", 0.3378, 0.678, 0.9689], ["Al", 0.0992, 0.534, 0.6963], ["Zn", 0.4185, 0.2061, 0.6957], ["Zn", 0.9895, 0.3345, 0.9436], ["O", 0.1628, 0.8518, 0.9653], ["O", 0.0114, 0.2207, 0.6615], ["O", 0.7283, 0.4699, 0.6608], ["O", 0.3011, 0.6651, 0.614], ["O", 0.9799, 0.4959, 0.9661], ["O", 0.653, 0.8504, 0.6134], ["O", 0.7481, 0.1011, 0.7133], ["O", 0.9199, 0.4068, 0.7027], ["O", 0.2637, 0.0284, 0.7518], ["O", 0.7909, 0.5795, 0.7168], ["Al", 0.7779, 0.8548, 0.8887], ["O", 0.9093, 0.9367, 0.6727], ["Al", 0.1721, 0.5553, 0.8964], ["Zn", 0.5634, 0.6654, 0.731], ["O", 0.8647, 0.0039, 0.9127], ["Al", 0.875, 0.5845, 0.637], ["Al", 0.332, 0.5329, 0.9518], ["O", 0.5013, 0.9134, 0.9], ["Al", 0.8272, 0.4909, 0.9486], ["O", 0.5497, 0.2119, 0.91], ["Al", 0.3905, 0.0137, 0.7744], ["Al", 0.4406, 0.8681, 0.6813], ["Al", 0.3133, 0.6642, 0.7329], ["Al", 0.9109, 0.6361, 0.8879], ["O", 0.3157, 0.6296, 0.8698], ["O", 0.4983, 0.0166, 0.6138], ["O", 0.303, 0.8127, 0.7591], ["O", 0.2705, 0.1145, 0.8449], ["Al", 0.1843, 0.7074, 0.636], ["O", 0.7038, 0.8458, 0.9652], ["O", 0.4928, 0.0565, 0.8571], ["Zn", 0.2799, 0.4876, 0.7859], ["O", 0.6663, 0.3459, 0.9673], ["Zn", 0.8563, 0.2283, 0.68], ["Zn", 0.6649, 0.6564, 0.9419], ["Al", 0.7875, 0.4194, 0.7232], ["Al", 0.7254, 0.8576, 0.6842], ["Al", 0.1821, 0.0036, 0.9472], ["O", 0.1778, 0.3694, 0.9652], ["O", 0.265, 0.2266, 0.7125], ["Al", 0.2362, 0.8758, 0.7273], ["O", 0.8083, 0.4603, 0.8671], ["O", 0.6808, 0.1687, 0.6579], ["Al", 0.3934, 0.0691, 0.8291], ["O", 0.2119, 0.0052, 0.9109], ["O", 0.5176, 0.1562, 0.8005], ["O", 0.9902, 0.012, 0.6128], ["O", 0.4465, 0.2195, 0.6546], ["O", 0.2902, 0.9176, 0.8066], ["Al", 0.0225, 0.0751, 0.6471], ["Zn", 0.6379, 0.6776, 0.6306], ["Al", 0.3604, 0.3227, 0.6321], ["O", 0.1044, 0.9135, 0.7108], ["O", 0.505, 0.4903, 0.7084], ["Al", 0.9968, 0.1846, 0.7775]]}, "structure_after_r2scan": {"lattice_angstrom": [[9.228, 5.328, 0.0], [-9.228, 5.328, 0.0], [0.0, 0.0, 47.4]], "sites_fractional": [["Si", 0.9972, 0.5047, 0.579], ["Si", 0.1672, 0.8338, 0.5782], ["Si", 0.9958, 0.9994, 0.5791], ["Si", 0.1679, 0.3313, 0.5775], ["Si", 0.3254, 0.6638, 0.5795], ["Si", 0.3297, 0.1629, 0.5764], ["Si", 0.497, 0.497, 0.5773], ["Si", 0.6632, 0.8356, 0.578], ["Si", 0.4985, 0.0004, 0.5787], ["Si", 0.6669, 0.3313, 0.5779], ["Si", 0.8286, 0.6649, 0.5783], ["Si", 0.8281, 0.1602, 0.5788], ["C", 0.1629, 0.6663, 0.5646], ["C", 0.3325, 0.9991, 0.5647], ["C", 0.1634, 0.1637, 0.5642], ["C", 0.3321, 0.5005, 0.5649], ["C", 0.4949, 0.8319, 0.5656], ["C", 0.4987, 0.3313, 0.5648], ["C", 0.6633, 0.6668, 0.5655], ["C", 0.8312, 0.9978, 0.5643], ["C", 0.6647, 0.1652, 0.5647], ["C", 0.8306, 0.4998, 0.5648], ["C", 0.9978, 0.8322, 0.5661], ["C", 0.9983, 0.3338, 0.5674], ["Si", 0.1659, 0.6665, 0.5252], ["Si", 0.3335, 0.9997, 0.525], ["Si", 0.1656, 0.1657, 0.5249], ["Si", 0.3333, 0.5006, 0.5252], ["Si", 0.4988, 0.8331, 0.5256], ["Si", 0.4999, 0.3328, 0.525], ["Si", 0.666, 0.6669, 0.5252], ["Si", 0.8329, 0.9995, 0.5251], ["Si", 0.6661, 0.166, 0.5252], ["Si", 0.8333, 0.5001, 0.5251], ["Si", 0.9995, 0.8329, 0.5257], ["Si", 0.9996, 0.3335, 0.526], ["C", 0.1667, 0.5, 0.5119], ["C", 0.3333, 0.8333, 0.5119], ["C", 0.1667, 1.0, 0.5119], ["C", 0.3333, 0.3333, 0.5119], ["C", 0.5, 0.6667, 0.5119], ["C", 0.5, 0.1667, 0.5119], ["C", 0.6667, 0.5, 0.5119], ["C", 0.8333, 0.8333, 0.5119], ["C", 0.6667, 1.0, 0.5119], ["C", 0.8333, 0.3333, 0.5119], ["C", 0.0, 0.6667, 0.5119], ["C", 0.0, 0.1667, 0.5119], ["Si", 0.1667, 0.5, 0.4719], ["Si", 0.3333, 0.8333, 0.4719], ["Si", 0.1667, 1.0, 0.4719], ["Si", 0.3333, 0.3333, 0.4719], ["Si", 0.5, 0.6667, 0.4719], ["Si", 0.5, 0.1667, 0.4719], ["Si", 0.6667, 0.5, 0.4719], ["Si", 0.8333, 0.8333, 0.4719], ["Si", 0.6667, 1.0, 0.4719], ["Si", 0.8333, 0.3333, 0.4719], ["Si", 0.0, 0.6667, 0.4719], ["Si", 0.0, 0.1667, 0.4719], ["C", 0.1667, 0.6667, 0.4586], ["C", 0.3333, 0.0, 0.4586], ["C", 0.1667, 0.1667, 0.4586], ["C", 0.3333, 0.5, 0.4586], ["C", 0.5, 0.8333, 0.4586], ["C", 0.5, 0.3333, 0.4586], ["C", 0.6667, 0.6667, 0.4586], ["C", 0.8333, 0.0, 0.4586], ["C", 0.6667, 0.1667, 0.4586], ["C", 0.8333, 0.5, 0.4586], ["C", 0.0, 0.8333, 0.4586], ["C", 0.0, 0.3333, 0.4586], ["Si", 0.1667, 0.6667, 0.4188], ["Si", 0.3333, 0.0, 0.4188], ["Si", 0.1667, 0.1667, 0.4188], ["Si", 0.3333, 0.5, 0.4188], ["Si", 0.5, 0.8333, 0.4188], ["Si", 0.5, 0.3333, 0.4188], ["Si", 0.6667, 0.6667, 0.4188], ["Si", 0.8333, 0.0, 0.4188], ["Si", 0.6667, 0.1667, 0.4188], ["Si", 0.8333, 0.5, 0.4188], ["Si", 0.0, 0.8333, 0.4188], ["Si", 0.0, 0.3333, 0.4188], ["C", 1.0, 0.5, 0.4056], ["C", 0.1667, 0.8333, 0.4056], ["C", 0.0, 0.0, 0.4056], ["C", 0.1667, 0.3333, 0.4056], ["C", 0.3333, 0.6667, 0.4056], ["C", 0.3333, 0.1667, 0.4056], ["C", 0.5, 0.5, 0.4056], ["C", 0.6667, 0.8333, 0.4056], ["C", 0.5, 1.0, 0.4056], ["C", 0.6667, 0.3333, 0.4056], ["C", 0.8333, 0.6667, 0.4056], ["C", 0.8333, 0.1667, 0.4056], ["Si", 1.0, 0.5, 0.3657], ["Si", 0.1667, 0.8333, 0.3657], ["Si", 0.0, 0.0, 0.3657], ["Si", 0.1667, 0.3333, 0.3657], ["Si", 0.3333, 0.6667, 0.3657], ["Si", 0.3333, 0.1667, 0.3657], ["Si", 0.5, 0.5, 0.3657], ["Si", 0.6667, 0.8333, 0.3657], ["Si", 0.5, 1.0, 0.3657], ["Si", 0.6667, 0.3333, 0.3657], ["Si", 0.8333, 0.6667, 0.3657], ["Si", 0.8333, 0.1667, 0.3657], ["C", 0.1667, 0.6667, 0.3524], ["C", 0.3333, 0.0, 0.3524], ["C", 0.1667, 0.1667, 0.3524], ["C", 0.3333, 0.5, 0.3524], ["C", 0.5, 0.8333, 0.3524], ["C", 0.5, 0.3333, 0.3524], ["C", 0.6667, 0.6667, 0.3524], ["C", 0.8333, 0.0, 0.3524], ["C", 0.6667, 0.1667, 0.3524], ["C", 0.8333, 0.5, 0.3524], ["C", 0.0, 0.8333, 0.3524], ["C", 0.0, 0.3333, 0.3524], ["H", 0.1667, 0.6667, 0.3298], ["H", 0.3333, 0.0, 0.3298], ["H", 0.1667, 0.1667, 0.3298], ["H", 0.3333, 0.5, 0.3298], ["H", 0.5, 0.8333, 0.3298], ["H", 0.5, 0.3333, 0.3298], ["H", 0.6667, 0.6667, 0.3298], ["H", 0.8333, 0.0, 0.3298], ["H", 0.6667, 0.1667, 0.3298], ["H", 0.8333, 0.5, 0.3298], ["H", 0.0, 0.8333, 0.3298], ["H", 0.0, 0.3333, 0.3298], ["Si", 0.0011, 0.5007, 0.0005], ["Si", 0.1689, 0.8339, 0.9992], ["Si", 0.006, 0.9995, 0.9998], ["Si", 0.1702, 0.3378, 0.0001], ["Si", 0.3357, 0.6715, 0.0014], ["Si", 0.3334, 0.1644, 0.9988], ["Si", 0.4985, 0.5012, 0.0003], ["Si", 0.6723, 0.8342, 0.9997], ["Si", 0.5054, 0.0048, 0.9985], ["Si", 0.6669, 0.3339, 0.0017], ["Si", 0.8332, 0.6633, 0.0002], ["Si", 0.8392, 0.1636, 0.0003], ["C", 0.1665, 0.6675, 0.0133], ["C", 0.3369, 0.0004, 0.0128], ["C", 0.1688, 0.1686, 0.0125], ["C", 0.3348, 0.5017, 0.0142], ["C", 0.5063, 0.8383, 0.0124], ["C", 0.4989, 0.3332, 0.0125], ["C", 0.6675, 0.6659, 0.0128], ["C", 0.8381, 0.9987, 0.0134], ["C", 0.6725, 0.1685, 0.0129], ["C", 0.8345, 0.4997, 0.014], ["C", 0.0002, 0.8316, 0.0128], ["C", 0.0019, 0.3336, 0.0129], ["Si", 0.1663, 0.667, 0.0531], ["Si", 0.3341, 0.9998, 0.0526], ["Si", 0.1669, 0.1669, 0.0528], ["Si", 0.3334, 0.4999, 0.0535], ["Si", 0.5014, 0.8348, 0.0527], ["Si", 0.499, 0.3329, 0.0529], ["Si", 0.6666, 0.6665, 0.053], ["Si", 0.8342, 0.9995, 0.0532], ["Si", 0.6678, 0.1667, 0.053], ["Si", 0.8337, 0.5001, 0.0535], ["Si", 0.9998, 0.8329, 0.0529], ["Si", 0.0002, 0.3333, 0.0531], ["C", 0.1667, 0.5, 0.0663], ["C", 0.3333, 0.8333, 0.0663], ["C", 0.1667, 1.0, 0.0663], ["C", 0.3333, 0.3333, 0.0663], ["C", 0.5, 0.6667, 0.0663], ["C", 0.5, 0.1667, 0.0663], ["C", 0.6667, 0.5, 0.0663], ["C", 0.8333, 0.8333, 0.0663], ["C", 0.6667, 1.0, 0.0663], ["C", 0.8333, 0.3333, 0.0663], ["C", 0.0, 0.6667, 0.0663], ["C", 0.0, 0.1667, 0.0663], ["Si", 0.1667, 0.5, 0.1062], ["Si", 0.3333, 0.8333, 0.1062], ["Si", 0.1667, 1.0, 0.1062], ["Si", 0.3333, 0.3333, 0.1062], ["Si", 0.5, 0.6667, 0.1062], ["Si", 0.5, 0.1667, 0.1062], ["Si", 0.6667, 0.5, 0.1062], ["Si", 0.8333, 0.8333, 0.1062], ["Si", 0.6667, 1.0, 0.1062], ["Si", 0.8333, 0.3333, 0.1062], ["Si", 0.0, 0.6667, 0.1062], ["Si", 0.0, 0.1667, 0.1062], ["C", 0.1667, 0.6667, 0.1195], ["C", 0.3333, 0.0, 0.1195], ["C", 0.1667, 0.1667, 0.1195], ["C", 0.3333, 0.5, 0.1195], ["C", 0.5, 0.8333, 0.1195], ["C", 0.5, 0.3333, 0.1195], ["C", 0.6667, 0.6667, 0.1195], ["C", 0.8333, 0.0, 0.1195], ["C", 0.6667, 0.1667, 0.1195], ["C", 0.8333, 0.5, 0.1195], ["C", 0.0, 0.8333, 0.1195], ["C", 0.0, 0.3333, 0.1195], ["Si", 0.1667, 0.6667, 0.1594], ["Si", 0.3333, 0.0, 0.1594], ["Si", 0.1667, 0.1667, 0.1594], ["Si", 0.3333, 0.5, 0.1594], ["Si", 0.5, 0.8333, 0.1594], ["Si", 0.5, 0.3333, 0.1594], ["Si", 0.6667, 0.6667, 0.1594], ["Si", 0.8333, 0.0, 0.1594], ["Si", 0.6667, 0.1667, 0.1594], ["Si", 0.8333, 0.5, 0.1594], ["Si", 0.0, 0.8333, 0.1594], ["Si", 0.0, 0.3333, 0.1594], ["C", 1.0, 0.5, 0.1725], ["C", 0.1667, 0.8333, 0.1725], ["C", 0.0, 0.0, 0.1725], ["C", 0.1667, 0.3333, 0.1725], ["C", 0.3333, 0.6667, 0.1725], ["C", 0.3333, 0.1667, 0.1725], ["C", 0.5, 0.5, 0.1725], ["C", 0.6667, 0.8333, 0.1725], ["C", 0.5, 1.0, 0.1725], ["C", 0.6667, 0.3333, 0.1725], ["C", 0.8333, 0.6667, 0.1725], ["C", 0.8333, 0.1667, 0.1725], ["Si", 1.0, 0.5, 0.2125], ["Si", 0.1667, 0.8333, 0.2125], ["Si", 0.0, 0.0, 0.2125], ["Si", 0.1667, 0.3333, 0.2125], ["Si", 0.3333, 0.6667, 0.2125], ["Si", 0.3333, 0.1667, 0.2125], ["Si", 0.5, 0.5, 0.2125], ["Si", 0.6667, 0.8333, 0.2125], ["Si", 0.5, 1.0, 0.2125], ["Si", 0.6667, 0.3333, 0.2125], ["Si", 0.8333, 0.6667, 0.2125], ["Si", 0.8333, 0.1667, 0.2125], ["C", 0.1667, 0.6667, 0.2258], ["C", 0.3333, 0.0, 0.2258], ["C", 0.1667, 0.1667, 0.2258], ["C", 0.3333, 0.5, 0.2258], ["C", 0.5, 0.8333, 0.2258], ["C", 0.5, 0.3333, 0.2258], ["C", 0.6667, 0.6667, 0.2258], ["C", 0.8333, 0.0, 0.2258], ["C", 0.6667, 0.1667, 0.2258], ["C", 0.8333, 0.5, 0.2258], ["C", 0.0, 0.8333, 0.2258], ["C", 0.0, 0.3333, 0.2258], ["H", 0.1667, 0.6667, 0.2484], ["H", 0.3333, 0.0, 0.2484], ["H", 0.1667, 0.1667, 0.2484], ["H", 0.3333, 0.5, 0.2484], ["H", 0.5, 0.8333, 0.2484], ["H", 0.5, 0.3333, 0.2484], ["H", 0.6667, 0.6667, 0.2484], ["H", 0.8333, 0.0, 0.2484], ["H", 0.6667, 0.1667, 0.2484], ["H", 0.8333, 0.5, 0.2484], ["H", 0.0, 0.8333, 0.2484], ["H", 0.0, 0.3333, 0.2484], ["Al", 0.5878, 0.0636, 0.7209], ["Al", 0.1467, 0.0317, 0.732], ["Al", 0.1799, 0.1667, 0.8321], ["O", 0.449, 0.7163, 0.7055], ["O", 0.611, 0.2333, 0.713], ["O", 0.2131, 0.4431, 0.7113], ["O", 0.3094, 0.3522, 0.6615], ["O", 0.1569, 0.9941, 0.6562], ["O", 0.9995, 0.0488, 0.7454], ["O", 0.5279, 0.0317, 0.9644], ["O", 0.857, 0.1454, 0.9653], ["O", 0.4931, 0.4832, 0.6126], ["O", 0.8014, 0.1645, 0.8698], ["Al", 0.666, 0.5124, 0.6889], ["Al", 0.8068, 0.98, 0.7396], ["Al", 0.2123, 0.6981, 0.7925], ["Al", 0.4803, 0.7086, 0.8934], ["O", 0.1727, 0.6565, 0.7162], ["O", 0.609, 0.8825, 0.6646], ["O", 0.3995, 0.5627, 0.7558], ["Al", 0.6906, 0.1567, 0.7816], ["O", 0.3117, 0.8382, 0.6566], ["Al", 0.0331, 0.8381, 0.676], ["Zn", 0.3969, 0.9947, 0.897], ["Al", 0.6174, 0.184, 0.9435], ["O", 0.8174, 0.6342, 0.9653], ["O", 0.0724, 0.0906, 0.8034], ["O", 0.0664, 0.3299, 0.7765], ["Al", 0.8665, 0.3218, 0.8453], ["O", 0.083, 0.6177, 0.8935], ["O", 0.072, 0.3418, 0.9063], ["O", 0.053, 0.3765, 0.8528], ["O", 0.2733, 0.5952, 0.81], ["O", 0.6825, 0.3396, 0.6123], ["Al", 0.6571, 0.0024, 0.6324], ["Al", 0.854, 0.9919, 0.9479], ["Al", 0.6284, 0.2573, 0.6457], ["O", 0.1943, 0.3236, 0.6116], ["O", 0.3362, 0.5775, 0.9176], ["O", 0.6298, 0.6885, 0.9073], ["O", 0.7277, 0.807, 0.7238], ["Al", 0.9909, 0.2164, 0.8786], ["O", 0.071, 0.125, 0.8643], ["O", 0.0137, 0.998, 0.9636], ["O", 0.1406, 0.5362, 0.6606], ["O", 0.8074, 0.1326, 0.6121], ["Al", 0.3096, 0.3599, 0.6983], ["O", 0.4119, 0.9458, 0.7067], ["O", 0.6619, 0.6535, 0.6705], ["O", 0.6649, 0.8475, 0.8655], ["O", 0.995, 0.5346, 0.6139], ["Al", 0.9475, 0.4002, 0.7822], ["Al", 0.2411, 0.4857, 0.8387], ["O", 0.1898, 0.8424, 0.6127], ["O", 0.8021, 0.0623, 0.7734], ["O", 0.8241, 0.2798, 0.8102], ["O", 0.7939, 0.3215, 0.7593], ["O", 0.4864, 0.513, 0.9651], ["O", 0.8005, 0.2996, 0.9285], ["O", 0.0009, 0.6836, 0.6574], ["O", 0.7903, 0.5197, 0.9139], ["O", 0.3301, 0.1611, 0.6116], ["Al", 0.3114, 0.9973, 0.6373], ["O", 0.808, 0.651, 0.6131], ["O", 0.3201, 0.1505, 0.9646], ["O", 0.2809, 0.3565, 0.8254], ["O", 0.5586, 0.0302, 0.7566], ["O", 0.919, 0.7778, 0.8803], ["Zn", 0.1312, 0.3699, 0.6459], ["Al", 0.7243, 0.3382, 0.8981], ["Al", 0.6271, 0.9873, 0.8715], ["Zn", 0.1166, 0.9768, 0.8771], ["O", 0.0303, 0.5811, 0.7883], ["O", 0.336, 0.6694, 0.9679], ["Al", 0.0935, 0.4989, 0.6958], ["Zn", 0.4196, 0.1703, 0.6963], ["Zn", 0.9934, 0.3273, 0.9434], ["O", 0.1631, 0.8438, 0.9654], ["O", 0.0053, 0.1844, 0.6626], ["O", 0.7196, 0.4365, 0.6607], ["O", 0.2972, 0.6518, 0.6131], ["O", 0.9816, 0.49, 0.9656], ["O", 0.656, 0.84, 0.6129], ["O", 0.746, 0.0557, 0.7137], ["O", 0.9155, 0.3741, 0.7037], ["O", 0.2658, 0.9899, 0.7519], ["O", 0.7769, 0.5386, 0.7175], ["Al", 0.7839, 0.8281, 0.8888], ["O", 0.9003, 0.8996, 0.6734], ["Al", 0.1818, 0.5288, 0.8947], ["Zn", 0.5645, 0.6162, 0.7314], ["O", 0.8658, 0.9849, 0.9117], ["Al", 0.8612, 0.5517, 0.6355], ["Al", 0.3332, 0.5241, 0.9518], ["O", 0.5055, 0.887, 0.9005], ["Al", 0.8296, 0.484, 0.9485], ["O", 0.5534, 0.1965, 0.9097], ["Al", 0.3912, 0.9706, 0.7745], ["Al", 0.4344, 0.8295, 0.6803], ["Al", 0.3143, 0.6221, 0.731], ["Al", 0.9233, 0.6141, 0.8863], ["O", 0.3269, 0.5953, 0.8683], ["O", 0.5016, 0.0067, 0.614], ["O", 0.3052, 0.7738, 0.7589], ["O", 0.2693, 0.0723, 0.8443], ["Al", 0.1743, 0.6819, 0.6357], ["O", 0.7046, 0.8412, 0.9649], ["O", 0.4978, 0.0259, 0.8574], ["Zn", 0.2795, 0.444, 0.7851], ["O", 0.6678, 0.3394, 0.9665], ["Zn", 0.8536, 0.1943, 0.682], ["Zn", 0.6646, 0.6512, 0.9442], ["Al", 0.7803, 0.3815, 0.7244], ["Al", 0.7144, 0.8237, 0.6855], ["Al", 0.1863, 0.9953, 0.9471], ["O", 0.1785, 0.3628, 0.9652], ["O", 0.2597, 0.1852, 0.7122], ["Al", 0.2374, 0.8375, 0.7273], ["O", 0.8163, 0.4293, 0.8666], ["O", 0.6923, 0.1473, 0.6576], ["Al", 0.3949, 0.0287, 0.8292], ["O", 0.2203, 0.987, 0.9112], ["O", 0.5177, 0.1154, 0.8004], ["O", 0.9919, 0.0029, 0.6129], ["O", 0.4462, 0.162, 0.6566], ["O", 0.2931, 0.8751, 0.8069], ["Al", 0.0174, 0.0397, 0.6485], ["Zn", 0.6414, 0.6688, 0.6309], ["Al", 0.348, 0.3226, 0.6281], ["O", 0.1028, 0.8733, 0.711], ["O", 0.4966, 0.4449, 0.7067], ["Al", 0.9946, 0.1398, 0.7781]]}, "definitions": "The barrier for holes is the channel's valence edge less the insulator's, and that for electrons is the insulator's conduction edge less the channel's. By our own rule, the glass's valence edge passes over one filled level for every 20 anions, which in oxides usually puts it 0.2 to 0.7 eV under the highest, and with nitrogen can put it further. Its conduction edge passes over up to as many empty levels that are spread over fewer than ten atoms.", "run_times": ["r²SCAN and HSE06 on the channel's crystal (8 atoms): 8 s on 16 vCPUs (Intel Xeon).", "melt, quench and vibrations of the glass with PET-MAD, 6 runs (132 atoms): 2,350 to 3,470 s each on 4 vCPUs (AMD EPYC).", "r²SCAN relaxation of the glass in the DFT code, 6 runs (132 atoms): 108 to 522 s each on 16 vCPUs (AMD EPYC, Intel Xeon).", "levels of the glass in the DFT code, once with HSE06 and twice with dielectric-dependent PBE0, 6 runs (132 atoms): 245 to 534 s each on 16 vCPUs (AMD EPYC, Intel Xeon).", "melt and quench of the insulator on the channel with PET-MAD, 10 runs (300 atoms): 749 to 1,697 s each on 16 vCPUs (AMD EPYC, Intel Xeon).", "r²SCAN relaxation of the stack in the DFT code, 10 runs (396 atoms): 155 to 373 s each on 16 vCPUs (AMD EPYC, Intel Xeon)."]}